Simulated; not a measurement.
{"formula": "C24H23NO5S", "space_group": "P1", "property": "band gap", "method": {"name": "HSE06, without phonons or spin–orbit coupling, but for the values that name the coupling", "program": "dft", "known_error": ""}, "notes": ["Coordinates of k are in the reciprocal axes of the conventional cell."], "values": {"band_gap_eV": 3.07, "gap_type": "indirect, but nearly direct", "valence_top_at": "zone-boundary point k = (0.5, 0, 0.5)", "conduction_bottom_at": "zone-boundary point k = (0.5, 0, 0)", "least_direct_gap_eV": 3.09, "least_direct_gap_at": "zone-boundary point k = (0.5, 0, 0)", "band_gap_with_spin_orbit_eV": 3.07}, "structure": {"cell": {"a": 7.767, "b": 8.175, "c": 8.529, "alpha": 77.18, "beta": 74.53, "gamma": 87.46}, "sites": [["C", "1a", 0, 0, 0], ["C", "1a", 0.0007, 0.8272, 0.0626], ["C", "1a", 0.0521, 0.7664, 0.2093], ["C", "1a", 0.054, 0.109, 0.0819], ["C", "1a", 0.0724, 0.5239, 0.6609], ["C", "1a", 0.0802, 0.1378, 0.4986], ["C", "1a", 0.1098, 0.8771, 0.2873], ["C", "1a", 0.1128, 0.0503, 0.2248], ["C", "1a", 0.1427, 0.2712, 0.5705], ["C", "1a", 0.1712, 0.1721, 0.31], ["C", "1a", 0.3394, 0.504, 0.9691], ["C", "1a", 0.4111, 0.5502, 0.0882], ["C", "1a", 0.4322, 0.3763, 0.9049], ["C", "1a", 0.4714, 0.9399, 0.7815], ["C", "1a", 0.5579, 0.4581, 0.1142], ["C", "1a", 0.5914, 0.8839, 0.3497], ["C", "1a", 0.6003, 0.7598, 0.2601], ["C", "1a", 0.6065, 0.844, 0.5131], ["C", "1a", 0.6035, 0.9798, 0.6092], ["C", "1a", 0.6284, 0.5928, 0.3314], ["C", "1a", 0.6329, 0.6768, 0.5845], ["C", "1a", 0.6456, 0.5535, 0.4946], ["C", "1a", 0.6532, 0.4552, 0.2401], ["C", "1a", 0.793, 0.9937, 0.6245], ["H", "1a", 0.044, 0.6324, 0.2615], ["H", "1a", 0.0486, 0.2433, 0.035], ["H", "1a", 0.0548, 0.478, 0.7944], ["H", "1a", 0.1231, 0.018, 0.5614], ["H", "1a", 0.1387, 0.2991, 0.2534], ["H", "1a", 0.1511, 0.8274, 0.4004], ["H", "1a", 0.211, 0.5635, 0.6007], ["H", "1a", 0.2237, 0.5625, 0.9336], ["H", "1a", 0.3157, 0.17, 0.2943], ["H", "1a", 0.3546, 0.6451, 0.1562], ["H", "1a", 0.3367, 0.9238, 0.7707], ["H", "1a", 0.4063, 0.3199, 0.8099], ["H", "1a", 0.4681, 0.0412, 0.8468], ["H", "1a", 0.5081, 0.8253, 0.8576], ["H", "1a", 0.5683, 0.0981, 0.5369], ["H", "1a", 0.5789, 1.0141, 0.2901], ["H", "1a", 0.5954, 0.795, 0.1312], ["H", "1a", 0.6467, 0.6442, 0.7106], ["H", "1a", 0.6691, 0.4248, 0.5501], ["H", "1a", 0.8339, 0.2086, 0.4435], ["H", "1a", 0.9113, 0.7755, 0.8902], ["H", "1a", 0.9545, 0.0476, 0.889], ["H", "1a", 0.9806, 0.6253, 0.6392], ["O", "1a", 0.0235, 0.3921, 0.5925], ["O", "1a", 0.2881, 0.2695, 0.5979], ["O", "1a", 0.7488, 0.3347, 0.2741], ["O", "1a", 0.8549, 0.883, 0.7181], ["O", "1a", 0.9503, 0.7147, 0.9872], ["N", "1a", 0.8888, 0.128, 0.5263], ["S", "1a", 0.606, 0.3117, -0.0101]], "relaxed_in": "r²SCAN+rVV10", "starting_structure": "a measured one from the Crystallography Open Database"}, "ground_state": {"method": "r²SCAN+rVV10", "program": "dft", "energy_above_hull_meV_per_atom": 184, "band_gap_eV": 2.32, "magnetic_order": "none"}, "notes_on_the_results": {"notes": ["Spin–orbit coupling doesn't change the gap in r²SCAN on this structure, and so is taken not to change HSE06's.", "The remaining notes are on the crystal's structure and ground state.", "Its volume ends 8% smaller than in the measured structure from which it began. The calculation leaves out thermal and zero-point expansion."]}, "run_times": {"this_property": ["HSE06 single point with band energies (54 atoms, 18 k-points, bands at 7 k-points): 38 s on 32 vCPUs (Intel Xeon).", "r²SCAN single point, 2 runs (54 atoms): 7 s (18 k-points) and 32 s (96 k-points) on 16 vCPUs.", "r²SCAN single point with band energies, 2 runs (54 atoms, 18 k-points): 23 s (bands at 88 k-points) and 27 s (bands at 68 k-points) on 16 vCPUs (AMD EPYC).", "r²SCAN+SOC single point with band energies (54 atoms, 18 k-points, with a search for the band edges over many further k-points): 2.0 min on 16 vCPUs (Intel Xeon).", "Together these used 77 vCPU-minutes.", "Of these, the runs added for a study of the band edges with spin–orbit coupling (methods run: r²SCAN, r²SCAN+SOC) used 57 vCPU-minutes.", "A calculation may also rest on runs that weren't added for it."]}}